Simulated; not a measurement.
{"material": "amorphous Sr₀.₇Ta₀.₃O₁.₄₅ on GaN", "family": "amorphous insulators on GaN and silicon carbide", "design": {"channel": "GaN", "host": "Sr", "guest": "Ta", "share": 0.3, "nitrogen": 0}, "what": "one periodic stack of amorphous Sr₀.₇Ta₀.₃O₁.₄₅ and GaN(0001), with two interfaces", "formula": "Ga120Sr28Ta12H18N120O67", "method": "Quenched from the melt with the learned potential PET-MAD, and partly relaxed in r²SCAN with the channel's inner planes held. The barriers use this stack's line-up, HSE06 edges for the channel, and dielectric-dependent PBE0 edges for the vibrating glass. The channel is two mirrored halves, whose backs are capped with hydrogen and face each other across a gap.", "check_against_measurements": {"summary": "Barriers for holes were compared with 18 photoemission values from three groups, mostly of simple oxides on GaN. A change of insulator within one group's values was 0.63 eV off, against 1.03 eV for predicting no change, but among the metal oxides alone it was hardly better than predicting no change. Barriers for electrons failed the same check (1.6 eV off, no better than no change), and oxynitrides, the interface's own dipole and the other properties are unchecked.", "properties": {"barrier for holes": {"bar": "missed, with an error in a change of 0.63 eV, where 0.5 was allowed and predicting no change gives 1.03", "least_change_taken_as_resolved": "0.65 eV"}}, "failed": {"barrier for electrons": "an error in a change of 1.63 eV, against a bar of 0.50 and 1.60 for predicting no change"}}, "known_limit": "Against 12 measured cases on GaN and SiC, ten of this method's conduction edges were within about 0.8 eV, as often high as low. MgO's was about 3 eV too low, and that of an oxide of Al and Ti 1.5 eV too high. So a change in the barrier for electrons between insulators was no better than predicting none.", "caveats": ["By our own rule, a cell is partly crystallised if its cations' strongest Bragg peak is over half a perfect crystal's. Glassy ones have 0.15 to 0.4 of it, and some lie between.", "The hybrid's gaps of these glasses can miss those of real films by about 2 eV either way. Silica's is 9.9 eV against a measured 8.9 (Afanas'ev and Stesmans, 2000), and MgO's barriers on GaN are 2.3 eV for holes and 0.1 for electrons, against a measured 1.2 and 2.8 (Supardan and colleagues, 2019)."], "quench_ps": 13.8, "partly_crystallised": false, "strongest_bragg_peak_of_the_cations": 0.336, "barriers_ev": {"electrons": 1.662, "holes": 0.679}, "r2scan_gap_at_one_k_point_ev": 1.803, "largest_force_left_ev_angstrom": 0.527, "structure_from_learned_potential": {"lattice_angstrom": [[9.567, 5.524, 0.0], [-9.567, 5.524, 0.0], [0.0, 0.0, 48.212]], "sites_fractional": [["Ga", 0.9892, 0.4921, 0.5836], ["Ga", 0.1673, 0.8268, 0.5858], ["Ga", 0.002, 0.0021, 0.5836], ["Ga", 0.1745, 0.3392, 0.5865], ["Ga", 0.3409, 0.6645, 0.5826], ["Ga", 0.3387, 0.1655, 0.5836], ["Ga", 0.5013, 0.4949, 0.5811], ["Ga", 0.6655, 0.8282, 0.5753], ["Ga", 0.5206, 0.003, 0.5835], ["Ga", 0.6696, 0.3356, 0.5815], ["Ga", 0.8323, 0.6772, 0.5826], ["Ga", 0.8357, 0.1635, 0.5768], ["N", 0.1669, 0.6589, 0.571], ["N", 0.3413, 0.9959, 0.5718], ["N", 0.1727, 0.1708, 0.5705], ["N", 0.3361, 0.4983, 0.5687], ["N", 0.5002, 0.8311, 0.5675], ["N", 0.501, 0.3296, 0.568], ["N", 0.662, 0.6617, 0.5667], ["N", 0.8319, 0.9956, 0.5673], ["N", 0.6745, 0.1723, 0.5674], ["N", 0.832, 0.507, 0.569], ["N", 0.0083, 0.8387, 0.5696], ["N", 0.0042, 0.3311, 0.5699], ["Ga", 0.1666, 0.6661, 0.5295], ["Ga", 0.3336, 0.999, 0.5299], ["Ga", 0.1683, 0.1683, 0.5296], ["Ga", 0.3332, 0.4993, 0.5285], ["Ga", 0.4982, 0.8329, 0.5272], ["Ga", 0.4994, 0.3322, 0.528], ["Ga", 0.6661, 0.6642, 0.5267], ["Ga", 0.8347, 0.9998, 0.5265], ["Ga", 0.6663, 0.1674, 0.5272], ["Ga", 0.8332, 0.5012, 0.5285], ["Ga", 0.0021, 0.8344, 0.529], ["Ga", 0.003, 0.335, 0.5284], ["N", 0.0, 0.5, 0.5148], ["N", 0.1667, 0.8333, 0.5148], ["N", 0.0, 0.0, 0.5148], ["N", 0.1667, 0.3333, 0.5148], ["N", 0.3333, 0.6667, 0.5148], ["N", 0.3333, 0.1667, 0.5148], ["N", 0.5, 0.5, 0.5148], ["N", 0.6667, 0.8333, 0.5148], ["N", 0.5, 0.0, 0.5148], ["N", 0.6667, 0.3333, 0.5148], ["N", 0.8333, 0.6667, 0.5148], ["N", 0.8333, 0.1667, 0.5148], ["Ga", 0.0, 0.5, 0.4742], ["Ga", 0.1667, 0.8333, 0.4742], ["Ga", 0.0, 0.0, 0.4742], ["Ga", 0.1667, 0.3333, 0.4742], ["Ga", 0.3333, 0.6667, 0.4742], ["Ga", 0.3333, 0.1667, 0.4742], ["Ga", 0.5, 0.5, 0.4742], ["Ga", 0.6667, 0.8333, 0.4742], ["Ga", 0.5, 0.0, 0.4742], ["Ga", 0.6667, 0.3333, 0.4742], ["Ga", 0.8333, 0.6667, 0.4742], ["Ga", 0.8333, 0.1667, 0.4742], ["N", 0.1667, 0.6667, 0.4609], ["N", 0.3333, 1.0, 0.4609], ["N", 0.1667, 0.1667, 0.4609], ["N", 0.3333, 0.5, 0.4609], ["N", 0.5, 0.8333, 0.4609], ["N", 0.5, 0.3333, 0.4609], ["N", 0.6667, 0.6667, 0.4609], ["N", 0.8333, 1.0, 0.4609], ["N", 0.6667, 0.1667, 0.4609], ["N", 0.8333, 0.5, 0.4609], ["N", 0.0, 0.8333, 0.4609], ["N", 1.0, 0.3333, 0.4609], ["Ga", 0.1667, 0.6667, 0.4204], ["Ga", 0.3333, 1.0, 0.4204], ["Ga", 0.1667, 0.1667, 0.4204], ["Ga", 0.3333, 0.5, 0.4204], ["Ga", 0.5, 0.8333, 0.4204], ["Ga", 0.5, 0.3333, 0.4204], ["Ga", 0.6667, 0.6667, 0.4204], ["Ga", 0.8333, 1.0, 0.4204], ["Ga", 0.6667, 0.1667, 0.4204], ["Ga", 0.8333, 0.5, 0.4204], ["Ga", 0.0, 0.8333, 0.4204], ["Ga", 1.0, 0.3333, 0.4204], ["N", 0.0, 0.5, 0.4071], ["N", 0.1667, 0.8333, 0.4071], ["N", 0.0, 0.0, 0.4071], ["N", 0.1667, 0.3333, 0.4071], ["N", 0.3333, 0.6667, 0.4071], ["N", 0.3333, 0.1667, 0.4071], ["N", 0.5, 0.5, 0.4071], ["N", 0.6667, 0.8333, 0.4071], ["N", 0.5, 0.0, 0.4071], ["N", 0.6667, 0.3333, 0.4071], ["N", 0.8333, 0.6667, 0.4071], ["N", 0.8333, 0.1667, 0.4071], ["Ga", 0.0, 0.5, 0.3665], ["Ga", 0.1667, 0.8333, 0.3665], ["Ga", 0.0, 0.0, 0.3665], ["Ga", 0.1667, 0.3333, 0.3665], ["Ga", 0.3333, 0.6667, 0.3665], ["Ga", 0.3333, 0.1667, 0.3665], ["Ga", 0.5, 0.5, 0.3665], ["Ga", 0.6667, 0.8333, 0.3665], ["Ga", 0.5, 0.0, 0.3665], ["Ga", 0.6667, 0.3333, 0.3665], ["Ga", 0.8333, 0.6667, 0.3665], ["Ga", 0.8333, 0.1667, 0.3665], ["N", 0.1667, 0.6667, 0.3532], ["N", 0.3333, 1.0, 0.3532], ["N", 0.1667, 0.1667, 0.3532], ["N", 0.3333, 0.5, 0.3532], ["N", 0.5, 0.8333, 0.3532], ["N", 0.5, 0.3333, 0.3532], ["N", 0.6667, 0.6667, 0.3532], ["N", 0.8333, 1.0, 0.3532], ["N", 0.6667, 0.1667, 0.3532], ["N", 0.8333, 0.5, 0.3532], ["N", 0.0, 0.8333, 0.3532], ["N", 1.0, 0.3333, 0.3532], ["H", 0.3333, 1.0, 0.3321], ["H", 0.1667, 0.1667, 0.3321], ["H", 0.3333, 0.5, 0.3321], ["H", 0.5, 0.8333, 0.3321], ["H", 0.6667, 0.6667, 0.3321], ["H", 0.6667, 0.1667, 0.3321], ["H", 0.8333, 0.5, 0.3321], ["H", 0.0, 0.8333, 0.3321], ["H", 1.0, 0.3333, 0.3321], ["Ga", 0.9996, 0.5023, 0.0001], ["Ga", 0.1675, 0.8346, 0.9983], ["Ga", 0.9954, 0.9974, 0.0003], ["Ga", 0.1656, 0.3332, 0.0079], ["Ga", 0.3284, 0.6655, 0.995], ["Ga", 0.3311, 0.1665, 0.9988], ["Ga", 0.5004, 0.4956, 0.9954], ["Ga", 0.6685, 0.8406, 0.996], ["Ga", 0.5006, 0.0006, 0.0071], ["Ga", 0.6651, 0.3302, 0.9983], ["Ga", 0.8346, 0.6663, 0.009], ["Ga", 0.8387, 0.1722, 0.9991], ["N", 0.168, 0.6692, 0.0126], ["N", 0.3332, 0.0012, 0.0137], ["N", 0.1637, 0.1645, 0.0142], ["N", 0.3365, 0.5021, 0.0116], ["N", 0.4972, 0.8295, 0.0119], ["N", 0.4992, 0.3317, 0.0124], ["N", 0.6656, 0.6691, 0.0115], ["N", 0.8309, 0.002, 0.0132], ["N", 0.6694, 0.1666, 0.0139], ["N", 0.8286, 0.4958, 0.0146], ["N", 0.0026, 0.8336, 0.0147], ["N", 0.0019, 0.3385, 0.0151], ["Ga", 0.1676, 0.6674, 0.0528], ["Ga", 0.3318, 0.0002, 0.0543], ["Ga", 0.1665, 0.1649, 0.0547], ["Ga", 0.3363, 0.5029, 0.0534], ["Ga", 0.4996, 0.8307, 0.0534], ["Ga", 0.5002, 0.3335, 0.0527], ["Ga", 0.6638, 0.667, 0.0534], ["Ga", 0.8324, 0.0001, 0.0532], ["Ga", 0.6687, 0.1683, 0.0544], ["Ga", 0.8326, 0.4972, 0.0549], ["Ga", 0.0026, 0.8352, 0.055], ["Ga", 0.9987, 0.3338, 0.0551], ["N", 0.0, 0.5, 0.0671], ["N", 0.1667, 0.8333, 0.0671], ["N", 0.0, 0.0, 0.0671], ["N", 0.1667, 0.3333, 0.0671], ["N", 0.3333, 0.6667, 0.0671], ["N", 0.3333, 0.1667, 0.0671], ["N", 0.5, 0.5, 0.0671], ["N", 0.6667, 0.8333, 0.0671], ["N", 0.5, 0.0, 0.0671], ["N", 0.6667, 0.3333, 0.0671], ["N", 0.8333, 0.6667, 0.0671], ["N", 0.8333, 0.1667, 0.0671], ["Ga", 0.0, 0.5, 0.1077], ["Ga", 0.1667, 0.8333, 0.1077], ["Ga", 0.0, 0.0, 0.1077], ["Ga", 0.1667, 0.3333, 0.1077], ["Ga", 0.3333, 0.6667, 0.1077], ["Ga", 0.3333, 0.1667, 0.1077], ["Ga", 0.5, 0.5, 0.1077], ["Ga", 0.6667, 0.8333, 0.1077], ["Ga", 0.5, 0.0, 0.1077], ["Ga", 0.6667, 0.3333, 0.1077], ["Ga", 0.8333, 0.6667, 0.1077], ["Ga", 0.8333, 0.1667, 0.1077], ["N", 0.1667, 0.6667, 0.121], ["N", 0.3333, 1.0, 0.121], ["N", 0.1667, 0.1667, 0.121], ["N", 0.3333, 0.5, 0.121], ["N", 0.5, 0.8333, 0.121], ["N", 0.5, 0.3333, 0.121], ["N", 0.6667, 0.6667, 0.121], ["N", 0.8333, 1.0, 0.121], ["N", 0.6667, 0.1667, 0.121], ["N", 0.8333, 0.5, 0.121], ["N", 0.0, 0.8333, 0.121], ["N", 1.0, 0.3333, 0.121], ["Ga", 0.1667, 0.6667, 0.1616], ["Ga", 0.3333, 1.0, 0.1616], ["Ga", 0.1667, 0.1667, 0.1616], ["Ga", 0.3333, 0.5, 0.1616], ["Ga", 0.5, 0.8333, 0.1616], ["Ga", 0.5, 0.3333, 0.1616], ["Ga", 0.6667, 0.6667, 0.1616], ["Ga", 0.8333, 1.0, 0.1616], ["Ga", 0.6667, 0.1667, 0.1616], ["Ga", 0.8333, 0.5, 0.1616], ["Ga", 0.0, 0.8333, 0.1616], ["Ga", 1.0, 0.3333, 0.1616], ["N", 0.0, 0.5, 0.1749], ["N", 0.1667, 0.8333, 0.1749], ["N", 0.0, 0.0, 0.1749], ["N", 0.1667, 0.3333, 0.1749], ["N", 0.3333, 0.6667, 0.1749], ["N", 0.3333, 0.1667, 0.1749], ["N", 0.5, 0.5, 0.1749], ["N", 0.6667, 0.8333, 0.1749], ["N", 0.5, 0.0, 0.1749], ["N", 0.6667, 0.3333, 0.1749], ["N", 0.8333, 0.6667, 0.1749], ["N", 0.8333, 0.1667, 0.1749], ["Ga", 0.0, 0.5, 0.2155], ["Ga", 0.1667, 0.8333, 0.2155], ["Ga", 0.0, 0.0, 0.2155], ["Ga", 0.1667, 0.3333, 0.2155], ["Ga", 0.3333, 0.6667, 0.2155], ["Ga", 0.3333, 0.1667, 0.2155], ["Ga", 0.5, 0.5, 0.2155], ["Ga", 0.6667, 0.8333, 0.2155], ["Ga", 0.5, 0.0, 0.2155], ["Ga", 0.6667, 0.3333, 0.2155], ["Ga", 0.8333, 0.6667, 0.2155], ["Ga", 0.8333, 0.1667, 0.2155], ["N", 0.1667, 0.6667, 0.2288], ["N", 0.3333, 1.0, 0.2288], ["N", 0.1667, 0.1667, 0.2288], ["N", 0.3333, 0.5, 0.2288], ["N", 0.5, 0.8333, 0.2288], ["N", 0.5, 0.3333, 0.2288], ["N", 0.6667, 0.6667, 0.2288], ["N", 0.8333, 1.0, 0.2288], ["N", 0.6667, 0.1667, 0.2288], ["N", 0.8333, 0.5, 0.2288], ["N", 0.0, 0.8333, 0.2288], ["N", 1.0, 0.3333, 0.2288], ["H", 0.3333, 1.0, 0.2499], ["H", 0.1667, 0.1667, 0.2499], ["H", 0.3333, 0.5, 0.2499], ["H", 0.5, 0.8333, 0.2499], ["H", 0.6667, 0.6667, 0.2499], ["H", 0.6667, 0.1667, 0.2499], ["H", 0.8333, 0.5, 0.2499], ["H", 0.0, 0.8333, 0.2499], ["H", 1.0, 0.3333, 0.2499], ["O", 0.8763, 0.6516, 0.748], ["Sr", 0.1583, 0.5, 0.7967], ["Sr", 0.8701, 0.0515, 0.9307], ["O", 0.2993, 0.15, 0.9622], ["Sr", 0.4413, 0.1825, 0.7196], ["O", 0.3108, 0.5707, 0.6758], ["O", 0.3656, 0.1084, 0.8404], ["O", 0.9883, 0.5156, 0.6817], ["O", 0.987, 0.2672, 0.7325], ["Ta", 0.8421, 0.3485, 0.9359], ["O", 0.2958, 0.5374, 0.7431], ["O", 0.3125, 0.6551, 0.9578], ["O", 0.352, 0.1705, 0.6224], ["O", 0.6984, 0.0306, 0.7074], ["Ta", 0.4994, 0.572, 0.8774], ["Sr", 0.1072, 0.6656, 0.9282], ["O", 0.1171, 0.1475, 0.9222], ["Sr", 0.7026, 0.5965, 0.7046], ["O", 0.6782, 0.3433, 0.7977], ["O", 0.3938, 0.6721, 0.6205], ["O", 0.6869, 0.4589, 0.6651], ["Sr", 0.0512, 0.5297, 0.7289], ["O", 0.5873, 0.7011, 0.7417], ["Sr", 0.5315, 0.8498, 0.8266], ["Ta", 0.7657, 0.4668, 0.7668], ["O", 0.8112, 0.4886, 0.9188], ["O", 0.9689, 0.5039, 0.9641], ["O", 0.9252, 0.4443, 0.7735], ["O", 0.7596, 0.8849, 0.8186], ["Sr", 0.1322, 0.168, 0.766], ["O", 0.4938, 0.184, 0.6702], ["Ta", 0.2289, 0.6316, 0.8618], ["O", 0.2014, 0.1341, 0.7176], ["O", 0.1025, 0.6785, 0.8766], ["O", 0.0263, 0.9217, 0.8476], ["Ta", 0.5044, 0.0916, 0.8607], ["Sr", 0.229, 0.3576, 0.7042], ["O", 0.3199, 0.032, 0.7693], ["O", 0.9763, 0.0495, 0.6178], ["O", 0.3606, 0.8962, 0.7208], ["O", 0.7539, 0.1822, 0.9141], ["Sr", 0.2361, 0.4197, 0.9304], ["Sr", 0.1818, 0.8971, 0.8155], ["O", 0.2034, 0.7282, 0.7706], ["Sr", 0.7435, 0.6784, 0.9411], ["O", 0.9646, 0.1415, 0.678], ["Sr", 0.8052, 0.3071, 0.658], ["Sr", 0.1953, 0.1397, 0.8754], ["O", 0.9079, 0.9755, 0.7369], ["O", 0.5242, 0.9325, 0.778], ["O", 0.8099, 0.7334, 0.6164], ["Ta", 0.9431, 0.0181, 0.8261], ["Sr", 0.9203, 0.6577, 0.6478], ["O", 0.2069, 0.3888, 0.6239], ["Sr", 0.7557, 0.178, 0.7889], ["Sr", 0.7952, 0.8914, 0.6478], ["O", 0.2849, 0.0392, 0.91], ["Sr", 0.4952, 0.2818, 0.9279], ["O", 0.9398, 0.455, 0.6199], ["Sr", 0.0573, 0.886, 0.7182], ["Sr", 0.7918, 0.7965, 0.7723], ["O", 0.96, 0.1137, 0.8606], ["Sr", 0.1592, 0.1739, 0.6469], ["Ta", 0.4523, 0.5198, 0.7562], ["O", 0.1102, 0.4571, 0.8477], ["O", 0.9905, 0.838, 0.918], ["Ta", 0.1463, 0.9989, 0.9368], ["O", 0.015, 0.4034, 0.9161], ["O", 0.6302, 0.5488, 0.8578], ["O", 0.6727, 0.3008, 0.9618], ["O", 0.5139, 0.4902, 0.9584], ["O", 0.4508, 0.4073, 0.7284], ["O", 0.8971, 0.801, 0.6824], ["Sr", 0.4933, 0.778, 0.7059], ["O", 0.582, 0.6874, 0.6668], ["O", 0.6398, 0.3076, 0.619], ["Ta", 0.5258, 0.3318, 0.6456], ["O", 0.0261, 0.9673, 0.7945], ["O", 0.3207, 0.6179, 0.8961], ["O", 0.6254, 0.5376, 0.7779], ["O", 0.391, 0.3787, 0.6654], ["Ta", 0.8863, 0.0982, 0.7133], ["Sr", 0.3902, 0.9817, 0.6409], ["O", 0.6701, 0.8506, 0.9586], ["O", 0.9826, 0.9665, 0.964], ["O", 0.5883, 0.0058, 0.6184], ["O", 0.1649, 0.801, 0.6239], ["O", 0.8829, 0.2188, 0.9635], ["O", 0.5112, 0.4829, 0.6197], ["O", 0.4507, 0.914, 0.8755], ["O", 0.6519, 0.1135, 0.8375], ["O", 0.1728, 0.8601, 0.9614], ["O", 0.3381, 0.4084, 0.7874], ["Sr", 0.4885, 0.821, 0.9233], ["O", 0.2732, 0.735, 0.8281], ["Ta", 0.4252, 0.5583, 0.6471], ["Sr", 0.5113, 0.3828, 0.8184], ["Sr", 0.1513, 0.5761, 0.6429], ["O", 0.4188, 0.6167, 0.8473], ["O", 0.9743, 0.1798, 0.8038], ["O", 0.5774, 0.2406, 0.8834], ["Ta", 0.3577, 0.8929, 0.7597], ["Sr", 0.895, 0.7092, 0.8753], ["Sr", 0.8853, 0.2788, 0.8697], ["O", 0.6224, 0.7139, 0.902], ["O", 0.686, 0.3566, 0.7365], ["O", 0.3874, 0.3955, 0.8936]]}, "structure_after_r2scan": {"lattice_angstrom": [[9.567, 5.524, 0.0], [-9.567, 5.524, 0.0], [0.0, 0.0, 48.212]], "sites_fractional": [["Ga", 0.9904, 0.4954, 0.5844], ["Ga", 0.1688, 0.8328, 0.5852], ["Ga", 0.9937, 0.0052, 0.5829], ["Ga", 0.1732, 0.3404, 0.5863], ["Ga", 0.3402, 0.6661, 0.582], ["Ga", 0.3387, 0.1659, 0.5829], ["Ga", 0.4984, 0.4926, 0.5799], ["Ga", 0.6769, 0.8208, 0.5802], ["Ga", 0.5291, 0.9998, 0.5831], ["Ga", 0.6698, 0.3323, 0.5816], ["Ga", 0.8275, 0.6802, 0.5794], ["Ga", 0.8468, 0.1567, 0.582], ["N", 0.1668, 0.6634, 0.5711], ["N", 0.3462, 0.9974, 0.572], ["N", 0.1717, 0.1698, 0.5705], ["N", 0.3343, 0.4984, 0.5684], ["N", 0.5087, 0.8277, 0.5686], ["N", 0.5015, 0.3281, 0.5678], ["N", 0.6568, 0.6534, 0.5647], ["N", 0.8284, 0.9914, 0.5657], ["N", 0.6839, 0.1721, 0.5689], ["N", 0.8317, 0.5078, 0.5695], ["N", 0.0069, 0.841, 0.5698], ["N", 0.0038, 0.3334, 0.5708], ["Ga", 0.1665, 0.6662, 0.5296], ["Ga", 0.3353, 0.9994, 0.5299], ["Ga", 0.1678, 0.1682, 0.5295], ["Ga", 0.3328, 0.4994, 0.5284], ["Ga", 0.5012, 0.8325, 0.5283], ["Ga", 0.4999, 0.3326, 0.5279], ["Ga", 0.665, 0.6651, 0.526], ["Ga", 0.8326, 0.9993, 0.5266], ["Ga", 0.6689, 0.1673, 0.5284], ["Ga", 0.8331, 0.5011, 0.5286], ["Ga", 0.0022, 0.8356, 0.5287], ["Ga", 0.0012, 0.3335, 0.5293], ["N", 0.0, 0.5, 0.5148], ["N", 0.1667, 0.8333, 0.5148], ["N", 0.0, 0.0, 0.5148], ["N", 0.1667, 0.3333, 0.5148], ["N", 0.3333, 0.6667, 0.5148], ["N", 0.3333, 0.1667, 0.5148], ["N", 0.5, 0.5, 0.5148], ["N", 0.6667, 0.8333, 0.5148], ["N", 0.5, 0.0, 0.5148], ["N", 0.6667, 0.3333, 0.5148], ["N", 0.8333, 0.6667, 0.5148], ["N", 0.8333, 0.1667, 0.5148], ["Ga", 0.0, 0.5, 0.4742], ["Ga", 0.1667, 0.8333, 0.4742], ["Ga", 0.0, 0.0, 0.4742], ["Ga", 0.1667, 0.3333, 0.4742], ["Ga", 0.3333, 0.6667, 0.4742], ["Ga", 0.3333, 0.1667, 0.4742], ["Ga", 0.5, 0.5, 0.4742], ["Ga", 0.6667, 0.8333, 0.4742], ["Ga", 0.5, 0.0, 0.4742], ["Ga", 0.6667, 0.3333, 0.4742], ["Ga", 0.8333, 0.6667, 0.4742], ["Ga", 0.8333, 0.1667, 0.4742], ["N", 0.1667, 0.6667, 0.4609], ["N", 0.3333, 1.0, 0.4609], ["N", 0.1667, 0.1667, 0.4609], ["N", 0.3333, 0.5, 0.4609], ["N", 0.5, 0.8333, 0.4609], ["N", 0.5, 0.3333, 0.4609], ["N", 0.6667, 0.6667, 0.4609], ["N", 0.8333, 1.0, 0.4609], ["N", 0.6667, 0.1667, 0.4609], ["N", 0.8333, 0.5, 0.4609], ["N", 0.0, 0.8333, 0.4609], ["N", 1.0, 0.3333, 0.4609], ["Ga", 0.1667, 0.6667, 0.4204], ["Ga", 0.3333, 1.0, 0.4204], ["Ga", 0.1667, 0.1667, 0.4204], ["Ga", 0.3333, 0.5, 0.4204], ["Ga", 0.5, 0.8333, 0.4204], ["Ga", 0.5, 0.3333, 0.4204], ["Ga", 0.6667, 0.6667, 0.4204], ["Ga", 0.8333, 1.0, 0.4204], ["Ga", 0.6667, 0.1667, 0.4204], ["Ga", 0.8333, 0.5, 0.4204], ["Ga", 0.0, 0.8333, 0.4204], ["Ga", 1.0, 0.3333, 0.4204], ["N", 0.0, 0.5, 0.4071], ["N", 0.1667, 0.8333, 0.4071], ["N", 0.0, 0.0, 0.4071], ["N", 0.1667, 0.3333, 0.4071], ["N", 0.3333, 0.6667, 0.4071], ["N", 0.3333, 0.1667, 0.4071], ["N", 0.5, 0.5, 0.4071], ["N", 0.6667, 0.8333, 0.4071], ["N", 0.5, 0.0, 0.4071], ["N", 0.6667, 0.3333, 0.4071], ["N", 0.8333, 0.6667, 0.4071], ["N", 0.8333, 0.1667, 0.4071], ["Ga", 0.0, 0.5, 0.3665], ["Ga", 0.1667, 0.8333, 0.3665], ["Ga", 0.0, 0.0, 0.3665], ["Ga", 0.1667, 0.3333, 0.3665], ["Ga", 0.3333, 0.6667, 0.3665], ["Ga", 0.3333, 0.1667, 0.3665], ["Ga", 0.5, 0.5, 0.3665], ["Ga", 0.6667, 0.8333, 0.3665], ["Ga", 0.5, 0.0, 0.3665], ["Ga", 0.6667, 0.3333, 0.3665], ["Ga", 0.8333, 0.6667, 0.3665], ["Ga", 0.8333, 0.1667, 0.3665], ["N", 0.1667, 0.6667, 0.3532], ["N", 0.3333, 1.0, 0.3532], ["N", 0.1667, 0.1667, 0.3532], ["N", 0.3333, 0.5, 0.3532], ["N", 0.5, 0.8333, 0.3532], ["N", 0.5, 0.3333, 0.3532], ["N", 0.6667, 0.6667, 0.3532], ["N", 0.8333, 1.0, 0.3532], ["N", 0.6667, 0.1667, 0.3532], ["N", 0.8333, 0.5, 0.3532], ["N", 0.0, 0.8333, 0.3532], ["N", 1.0, 0.3333, 0.3532], ["H", 0.3333, 1.0, 0.3321], ["H", 0.1667, 0.1667, 0.3321], ["H", 0.3333, 0.5, 0.3321], ["H", 0.5, 0.8333, 0.3321], ["H", 0.6667, 0.6667, 0.3321], ["H", 0.6667, 0.1667, 0.3321], ["H", 0.8333, 0.5, 0.3321], ["H", 0.0, 0.8333, 0.3321], ["H", 1.0, 0.3333, 0.3321], ["Ga", 0.9975, 0.5031, 0.9996], ["Ga", 0.1659, 0.8355, 0.9973], ["Ga", 0.9937, 0.9978, 0.0], ["Ga", 0.1646, 0.3337, 0.0076], ["Ga", 0.3257, 0.6654, 0.9947], ["Ga", 0.329, 0.167, 0.9981], ["Ga", 0.4985, 0.4961, 0.9953], ["Ga", 0.6664, 0.8413, 0.9958], ["Ga", 0.4995, 0.0013, 0.0066], ["Ga", 0.6617, 0.3297, 0.9986], ["Ga", 0.8337, 0.6665, 0.0084], ["Ga", 0.8372, 0.1734, 0.9992], ["N", 0.1658, 0.6702, 0.0122], ["N", 0.3316, 0.0018, 0.013], ["N", 0.1623, 0.1647, 0.0139], ["N", 0.3352, 0.5029, 0.0115], ["N", 0.4952, 0.8299, 0.0117], ["N", 0.4963, 0.3318, 0.0123], ["N", 0.6648, 0.6698, 0.0113], ["N", 0.8295, 0.0027, 0.013], ["N", 0.6679, 0.1671, 0.014], ["N", 0.8265, 0.4956, 0.0145], ["N", 0.0017, 0.8343, 0.0143], ["N", 0.0012, 0.3399, 0.0148], ["Ga", 0.1673, 0.6677, 0.0525], ["Ga", 0.3315, 0.0002, 0.0539], ["Ga", 0.1664, 0.1649, 0.0544], ["Ga", 0.336, 0.503, 0.0531], ["Ga", 0.4992, 0.8308, 0.0531], ["Ga", 0.4996, 0.3334, 0.0526], ["Ga", 0.6638, 0.6672, 0.0532], ["Ga", 0.8322, 0.0001, 0.053], ["Ga", 0.6684, 0.1681, 0.0543], ["Ga", 0.8324, 0.4973, 0.0547], ["Ga", 0.0026, 0.8352, 0.0546], ["Ga", 0.9987, 0.3341, 0.0548], ["N", 0.0, 0.5, 0.0671], ["N", 0.1667, 0.8333, 0.0671], ["N", 0.0, 0.0, 0.0671], ["N", 0.1667, 0.3333, 0.0671], ["N", 0.3333, 0.6667, 0.0671], ["N", 0.3333, 0.1667, 0.0671], ["N", 0.5, 0.5, 0.0671], ["N", 0.6667, 0.8333, 0.0671], ["N", 0.5, 0.0, 0.0671], ["N", 0.6667, 0.3333, 0.0671], ["N", 0.8333, 0.6667, 0.0671], ["N", 0.8333, 0.1667, 0.0671], ["Ga", 0.0, 0.5, 0.1077], ["Ga", 0.1667, 0.8333, 0.1077], ["Ga", 0.0, 0.0, 0.1077], ["Ga", 0.1667, 0.3333, 0.1077], ["Ga", 0.3333, 0.6667, 0.1077], ["Ga", 0.3333, 0.1667, 0.1077], ["Ga", 0.5, 0.5, 0.1077], ["Ga", 0.6667, 0.8333, 0.1077], ["Ga", 0.5, 0.0, 0.1077], ["Ga", 0.6667, 0.3333, 0.1077], ["Ga", 0.8333, 0.6667, 0.1077], ["Ga", 0.8333, 0.1667, 0.1077], ["N", 0.1667, 0.6667, 0.121], ["N", 0.3333, 1.0, 0.121], ["N", 0.1667, 0.1667, 0.121], ["N", 0.3333, 0.5, 0.121], ["N", 0.5, 0.8333, 0.121], ["N", 0.5, 0.3333, 0.121], ["N", 0.6667, 0.6667, 0.121], ["N", 0.8333, 1.0, 0.121], ["N", 0.6667, 0.1667, 0.121], ["N", 0.8333, 0.5, 0.121], ["N", 0.0, 0.8333, 0.121], ["N", 1.0, 0.3333, 0.121], ["Ga", 0.1667, 0.6667, 0.1616], ["Ga", 0.3333, 1.0, 0.1616], ["Ga", 0.1667, 0.1667, 0.1616], ["Ga", 0.3333, 0.5, 0.1616], ["Ga", 0.5, 0.8333, 0.1616], ["Ga", 0.5, 0.3333, 0.1616], ["Ga", 0.6667, 0.6667, 0.1616], ["Ga", 0.8333, 1.0, 0.1616], ["Ga", 0.6667, 0.1667, 0.1616], ["Ga", 0.8333, 0.5, 0.1616], ["Ga", 0.0, 0.8333, 0.1616], ["Ga", 1.0, 0.3333, 0.1616], ["N", 0.0, 0.5, 0.1749], ["N", 0.1667, 0.8333, 0.1749], ["N", 0.0, 0.0, 0.1749], ["N", 0.1667, 0.3333, 0.1749], ["N", 0.3333, 0.6667, 0.1749], ["N", 0.3333, 0.1667, 0.1749], ["N", 0.5, 0.5, 0.1749], ["N", 0.6667, 0.8333, 0.1749], ["N", 0.5, 0.0, 0.1749], ["N", 0.6667, 0.3333, 0.1749], ["N", 0.8333, 0.6667, 0.1749], ["N", 0.8333, 0.1667, 0.1749], ["Ga", 0.0, 0.5, 0.2155], ["Ga", 0.1667, 0.8333, 0.2155], ["Ga", 0.0, 0.0, 0.2155], ["Ga", 0.1667, 0.3333, 0.2155], ["Ga", 0.3333, 0.6667, 0.2155], ["Ga", 0.3333, 0.1667, 0.2155], ["Ga", 0.5, 0.5, 0.2155], ["Ga", 0.6667, 0.8333, 0.2155], ["Ga", 0.5, 0.0, 0.2155], ["Ga", 0.6667, 0.3333, 0.2155], ["Ga", 0.8333, 0.6667, 0.2155], ["Ga", 0.8333, 0.1667, 0.2155], ["N", 0.1667, 0.6667, 0.2288], ["N", 0.3333, 1.0, 0.2288], ["N", 0.1667, 0.1667, 0.2288], ["N", 0.3333, 0.5, 0.2288], ["N", 0.5, 0.8333, 0.2288], ["N", 0.5, 0.3333, 0.2288], ["N", 0.6667, 0.6667, 0.2288], ["N", 0.8333, 1.0, 0.2288], ["N", 0.6667, 0.1667, 0.2288], ["N", 0.8333, 0.5, 0.2288], ["N", 0.0, 0.8333, 0.2288], ["N", 1.0, 0.3333, 0.2288], ["H", 0.3333, 1.0, 0.2499], ["H", 0.1667, 0.1667, 0.2499], ["H", 0.3333, 0.5, 0.2499], ["H", 0.5, 0.8333, 0.2499], ["H", 0.6667, 0.6667, 0.2499], ["H", 0.6667, 0.1667, 0.2499], ["H", 0.8333, 0.5, 0.2499], ["H", 0.0, 0.8333, 0.2499], ["H", 1.0, 0.3333, 0.2499], ["O", 0.8517, 0.6475, 0.7449], ["Sr", 0.1297, 0.4759, 0.7968], ["Sr", 0.8604, 0.0532, 0.931], ["O", 0.2944, 0.1531, 0.9615], ["Sr", 0.4169, 0.1845, 0.7163], ["O", 0.2894, 0.5677, 0.6747], ["O", 0.3422, 0.1078, 0.8403], ["O", 0.9855, 0.5799, 0.6827], ["O", 0.9606, 0.2492, 0.7286], ["Ta", 0.8302, 0.3485, 0.9366], ["O", 0.2692, 0.5312, 0.7428], ["O", 0.3054, 0.6537, 0.9575], ["O", 0.3506, 0.181, 0.6216], ["O", 0.6964, 0.0018, 0.7004], ["Ta", 0.4851, 0.5734, 0.8751], ["Sr", 0.0931, 0.6664, 0.9267], ["O", 0.1074, 0.1504, 0.9219], ["Sr", 0.6882, 0.6111, 0.7021], ["O", 0.6185, 0.3061, 0.7865], ["O", 0.3737, 0.6759, 0.6203], ["O", 0.6839, 0.4846, 0.6615], ["Sr", 0.034, 0.5405, 0.7298], ["O", 0.5631, 0.6952, 0.7404], ["Sr", 0.5067, 0.8549, 0.8254], ["Ta", 0.7308, 0.4561, 0.7612], ["O", 0.7947, 0.4856, 0.9194], ["O", 0.961, 0.5071, 0.9638], ["O", 0.8873, 0.4337, 0.7712], ["O", 0.7415, 0.9175, 0.8135], ["Sr", 0.1185, 0.1554, 0.7626], ["O", 0.4999, 0.2001, 0.6692], ["Ta", 0.2082, 0.6336, 0.8608], ["O", 0.1697, 0.1244, 0.7088], ["O", 0.0803, 0.6815, 0.8747], ["O", 0.9978, 0.9252, 0.8465], ["Ta", 0.4818, 0.0936, 0.8611], ["Sr", 0.2065, 0.3585, 0.7023], ["O", 0.2753, 0.0293, 0.7643], ["O", 0.9569, 0.0887, 0.6134], ["O", 0.3465, 0.9036, 0.7187], ["O", 0.7383, 0.1815, 0.9152], ["Sr", 0.2223, 0.4232, 0.9289], ["Sr", 0.1564, 0.8955, 0.8157], ["O", 0.1767, 0.7278, 0.7668], ["Sr", 0.7331, 0.6797, 0.9404], ["O", 0.9585, 0.1619, 0.6738], ["Sr", 0.8105, 0.35, 0.6605], ["Sr", 0.173, 0.1417, 0.8746], ["O", 0.9039, 0.9672, 0.7359], ["O", 0.492, 0.9407, 0.7769], ["O", 0.7874, 0.7838, 0.6092], ["Ta", 0.9268, 0.0321, 0.8238], ["Sr", 0.9, 0.6973, 0.6443], ["O", 0.2121, 0.392, 0.6237], ["Sr", 0.7312, 0.1701, 0.7879], ["Sr", 0.7568, 0.9299, 0.6463], ["O", 0.2754, 0.045, 0.9084], ["Sr", 0.4897, 0.2894, 0.927], ["O", 0.9463, 0.4827, 0.6212], ["Sr", 0.0412, 0.8723, 0.7142], ["Sr", 0.775, 0.7943, 0.771], ["O", 0.9433, 0.1267, 0.8583], ["Sr", 0.1444, 0.1657, 0.6461], ["Ta", 0.4264, 0.5166, 0.7558], ["O", 0.0871, 0.4578, 0.8474], ["O", 0.9834, 0.8427, 0.9172], ["Ta", 0.1404, 0.0031, 0.9362], ["O", 0.9993, 0.403, 0.9153], ["O", 0.6129, 0.5506, 0.8545], ["O", 0.6598, 0.2961, 0.9621], ["O", 0.511, 0.4925, 0.9582], ["O", 0.4131, 0.3937, 0.7292], ["O", 0.8793, 0.8382, 0.6791], ["Sr", 0.4722, 0.775, 0.7046], ["O", 0.5606, 0.6906, 0.6643], ["O", 0.6367, 0.3109, 0.6191], ["Ta", 0.52, 0.3428, 0.6443], ["O", 0.0059, 0.9697, 0.794], ["O", 0.2984, 0.6223, 0.8955], ["O", 0.6067, 0.5345, 0.776], ["O", 0.3807, 0.3792, 0.6648], ["Ta", 0.8846, 0.0819, 0.7087], ["Sr", 0.3996, 0.0009, 0.6393], ["O", 0.663, 0.8516, 0.9583], ["O", 0.9773, 0.9685, 0.9637], ["O", 0.595, 0.0008, 0.6187], ["O", 0.1593, 0.8303, 0.6238], ["O", 0.8778, 0.2219, 0.9635], ["O", 0.5071, 0.492, 0.6187], ["O", 0.4363, 0.9158, 0.8747], ["O", 0.6236, 0.1201, 0.8362], ["O", 0.1686, 0.8623, 0.9602], ["O", 0.3208, 0.4095, 0.7879], ["Sr", 0.4765, 0.8202, 0.9225], ["O", 0.2495, 0.7337, 0.8268], ["Ta", 0.4007, 0.5534, 0.6453], ["Sr", 0.4892, 0.3688, 0.8159], ["Sr", 0.1488, 0.6208, 0.6452], ["O", 0.4006, 0.6233, 0.8467], ["O", 0.9762, 0.1977, 0.8014], ["O", 0.5692, 0.2487, 0.8822], ["Ta", 0.3284, 0.8973, 0.7574], ["Sr", 0.8769, 0.7167, 0.8746], ["Sr", 0.8609, 0.2843, 0.8705], ["O", 0.6089, 0.7112, 0.9004], ["O", 0.6683, 0.3723, 0.7274], ["O", 0.371, 0.398, 0.8913]]}, "definitions": "The barrier for holes is the channel's valence edge less the insulator's, and that for electrons is the insulator's conduction edge less the channel's. By our own rule, the glass's valence edge passes over one filled level for every 20 anions, which in oxides usually puts it 0.2 to 0.7 eV under the highest, and with nitrogen can put it further. Its conduction edge passes over up to as many empty levels that are spread over fewer than ten atoms.", "run_times": ["r²SCAN and HSE06 on the channel's crystal (4 atoms): 11 s on 16 vCPUs (Intel Xeon).", "melt, quench and vibrations of the glass with PET-MAD, 6 runs (98 atoms): 1,728 to 2,597 s each on 4 vCPUs (AMD EPYC).", "r²SCAN relaxation of the glass in the DFT code, 6 runs (98 atoms): 330 to 1,029 s each on 16 vCPUs (AMD EPYC, Intel Xeon).", "levels of the glass in the DFT code, once with HSE06 and twice with dielectric-dependent PBE0, 6 runs (98 atoms): 235 to 674 s each on 16 vCPUs (AMD EPYC, Intel Xeon).", "melt and quench of the insulator on the channel with PET-MAD, 10 runs (275 atoms): 789 to 1,311 s each on 16 vCPUs (AMD EPYC, Intel Xeon).", "r²SCAN relaxation of the stack in the DFT code, 10 runs (365 atoms): 543 to 1,042 s each on 16 vCPUs (AMD EPYC, Intel Xeon)."]}